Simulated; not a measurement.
{"material": "amorphous In₇₃Zn₂₇ oxide", "family": "amorphous oxide semiconductors", "design": {"base": "In", "second": "Zn", "second_percent": 27, "third": null, "third_percent": 0, "fourth": null, "fourth_percent": 0}, "nominal_atomic_percent": {"In": 30.87, "O": 57.72, "Zn": 11.42}, "method": "One cell of this glass, which learned potentials quenched from the melt and DFT then relaxed. One cell's values scatter about the glass's. Springs kept the hot anions from pairing. So fast a quench leaves more disorder than a real glass has, and the composition may really crystallise or unmix. VASP then calculated the cells in r²SCAN+rVV10 at one k-point, without spin. A learned potential proposes how the ions follow a strain or a field, and directions in which it slides are pinned. That can leave one cell's modulus a fifth too high. The moduli are Voigt's averages, an upper bound. Neighbours are counted within 1.32 times the cation's usual distance to its three nearest anions, and their means are over the cations. The mean bond length averages each kind of bond's median. The formation energy is from the elements' crystals and molecules, with no correction. The electrons' responses are plain r²SCAN's. The spectrum is of independent electrons on a finer mesh, with the empty bands raised by HSE06's shift. Tauc's line is fitted where α is 30,000 to 200,000 per cm, and no gap is given where it ends well below the cells' lowest transitions. The index is at 633 nm, from ε∞ in a finite field, with that spectrum's dispersion.", "check_against_measurements": {"summary": "Against measurements on dense films and bulk glasses of oxides and oxynitrides, this method's mean error, and its root-mean-square error in a change, were: density 1% low and 5% (45 cases); Young's modulus 18% low and 21% (29 cases); index 1% high and 3% (34 cases); dielectric constant κ 3% low and 37% (76 cases); Tauc gap 13% low and 23% (31 cases, and 1 with no value). Over amorphous materials of all sorts, they were 1% high and 2% for 50 bond lengths, and 1% high and 13% for 53 coordination numbers. No formation energy or thermal conductivity was compared.", "properties": {"density": {"bar": "met", "least_change_taken_as_resolved": "12%"}, "Young's modulus": {"bar": "missed, with an error in a change of 21% (23% among films), against a bar of 11% and 64% for predicting no change", "least_change_taken_as_resolved": "26%"}, "refractive index": {"bar": "missed, with an error in a change of 4.1% among films, against a bar of 3.5% and 19% for predicting no change", "least_change_taken_as_resolved": "7%"}, "dielectric constant κ": {"bar": "missed, with an error in a change of 37% (45% among films), against a bar of 15% and 90% for predicting no change", "least_change_taken_as_resolved": "57%"}, "mean bond length": {"bar": "missed, with an error in a change of 2.7% among films, against a bar of 2% and 22% for predicting no change", "least_change_taken_as_resolved": "4%"}, "mean coordination number": {"bar": "missed, with an error in a change of 13% (15% among films), against a bar of 10% and 69% for predicting no change", "least_change_taken_as_resolved": "17%"}}}, "atoms_in_the_cell": {"In": 30, "O": 56, "Zn": 11}, "density_g_per_cm3": 6.452, "youngs_modulus_gpa": 103.244, "mean_coordination": 5.268, "mean_bond_length_angstrom": 2.122, "formation_energy_ev_per_atom": -1.706, "static_dielectric_constant": 13.632, "bulk_modulus_gpa": 105.748, "shear_modulus_gpa": 38.602, "hse06_gap_between_levels_at_gamma_ev": 1.752, "failures": [], "structure_from_the_learned_potential": {"cubic_cell_side_angstrom": 10.941, "positions_angstrom": {"In": [[3.276, 6.325, 1.495], [4.95, 10.812, 5.933], [6.817, 6.064, 2.589], [6.977, 8.21, 5.423], [2.178, 5.101, 4.794], [1.138, 10.53, 3.723], [10.3, 8.901, 8.8], [3.634, 8.057, 4.379], [9.794, 7.998, 1.618], [8.253, 6.698, 8.068], [7.845, 4.584, 5.309], [5.787, 8.964, 2.044], [0.84, 6.594, 10.311], [1.447, 9.785, 0.639], [10.892, 2.49, 4.505], [0.06, 4.922, 7.464], [3.72, 1.066, 9.066], [9.135, 4.347, 10.612], [4.815, 2.792, 3.425], [6.927, 1.228, 0.462], [3.274, 4.74, 9.601], [1.51, 10.34, 6.806], [9.237, 10.439, 6.183], [0.094, 1.61, 9.101], [10.289, 4.923, 2.447], [9.896, 0.788, 1.422], [10.254, 7.354, 5.19], [3.87, 8.748, 9.702], [6.638, 3.406, 8.822], [1.494, 2.915, 1.283]], "O": [[5.472, 1.903, 9.879], [7.393, 5.399, 9.51], [5.004, 7.086, 2.512], [0.996, 3.602, 6.088], [3.203, 10.569, 10.609], [2.474, 7.835, 0.202], [8.436, 10.743, 0.143], [1.832, 1.119, 8.055], [3.655, 3.557, 5.029], [6.93, 3.385, 6.737], [4.188, 1.558, 6.98], [0.139, 9.434, 5.288], [10.729, 9.801, 2.177], [10.848, 8.592, 10.756], [2.68, 9.884, 2.465], [5.498, 9.101, 4.246], [5.715, 1.267, 4.533], [1.106, 4.045, 3.256], [10.364, 6.857, 3.236], [3.586, 6.623, 5.986], [2.856, 2.757, 10.261], [1.326, 0.966, 5.32], [10.274, 6.77, 8.693], [2.467, 6.681, 3.382], [8.929, 8.357, 6.413], [5.976, 2.765, 1.639], [8.029, 2.637, 10.161], [6.359, 4.277, 3.811], [5.598, 10.865, 1.495], [10.423, 3.573, 8.968], [8.152, 4.891, 1.585], [4.773, 10.029, 8.229], [8.138, 8.661, 9.024], [7.714, 6.603, 4.408], [6.399, 7.33, 7.221], [9.257, 3.773, 3.978], [10.175, 6.075, 0.583], [7.006, 10.198, 6.359], [9.212, 1.176, 5.091], [3.141, 9.75, 5.546], [0.52, 0.764, 10.934], [4.694, 5.11, 0.336], [10.317, 10.807, 7.943], [5.732, 8.326, 10.8], [8.157, 1.4, 2.38], [9.185, 5.546, 6.55], [7.712, 8.039, 1.713], [4.764, 4.313, 8.105], [0.9, 6.358, 6.001], [1.93, 5.044, 0.497], [10.365, 3.226, 1.038], [3.348, 2.189, 1.991], [1.738, 5.671, 8.584], [0.506, 1.394, 2.756], [1.569, 8.775, 8.213], [4.205, 6.788, 9.073]], "Zn": [[2.184, 7.175, 7.297], [4.877, 6.145, 7.343], [3.749, 0.335, 1.55], [5.039, 3.238, 6.389], [5.821, 6.398, 10.279], [2.423, 2.252, 6.328], [7.717, 3.275, 2.513], [6.546, 9.324, 8.14], [7.545, 1.173, 4.211], [4.531, 3.044, 0.432], [7.583, 9.072, 10.832]]}}, "structure_relaxed_by_dft": {"cubic_cell_side_angstrom": 10.92, "positions_angstrom": {"In": [[3.269, 6.287, 1.495], [4.928, 10.79, 5.907], [6.813, 6.062, 2.591], [6.963, 8.21, 5.413], [2.171, 5.094, 4.789], [1.156, 10.508, 3.73], [10.269, 8.893, 8.789], [3.604, 8.053, 4.35], [9.768, 7.992, 1.607], [8.232, 6.69, 8.053], [7.829, 4.569, 5.305], [5.753, 8.946, 2.047], [0.84, 6.584, 10.284], [1.455, 9.757, 0.648], [10.88, 2.489, 4.489], [0.062, 4.922, 7.444], [3.719, 1.053, 9.045], [9.109, 4.343, 10.591], [4.805, 2.801, 3.408], [6.93, 1.227, 0.46], [3.264, 4.722, 9.57], [1.492, 10.323, 6.806], [9.21, 10.437, 6.182], [0.105, 1.624, 9.101], [10.276, 4.918, 2.437], [9.889, 0.782, 1.423], [10.22, 7.344, 5.18], [3.845, 8.724, 9.674], [6.629, 3.382, 8.797], [1.491, 2.902, 1.268]], "O": [[5.471, 1.886, 9.853], [7.377, 5.38, 9.486], [4.986, 7.065, 2.516], [1.001, 3.602, 6.079], [3.199, 10.545, 10.591], [2.473, 7.808, 0.211], [8.44, 10.714, 0.139], [1.829, 1.113, 8.048], [3.653, 3.561, 5.01], [6.93, 3.342, 6.721], [4.182, 1.552, 6.964], [0.128, 9.42, 5.285], [10.726, 9.775, 2.187], [10.829, 8.584, 10.734], [2.709, 9.847, 2.479], [5.473, 9.094, 4.245], [5.685, 1.267, 4.513], [1.111, 4.04, 3.242], [10.332, 6.853, 3.228], [3.583, 6.609, 5.952], [2.835, 2.741, 10.225], [1.316, 0.974, 5.318], [10.255, 6.763, 8.673], [2.446, 6.664, 3.368], [8.912, 8.348, 6.425], [5.973, 2.754, 1.638], [8.026, 2.62, 10.132], [6.348, 4.276, 3.808], [5.6, 10.839, 1.47], [10.407, 3.582, 8.954], [8.134, 4.884, 1.579], [4.742, 10.007, 8.199], [8.112, 8.642, 9.016], [7.703, 6.6, 4.412], [6.382, 7.315, 7.201], [9.25, 3.78, 3.976], [10.154, 6.068, 0.576], [6.987, 10.196, 6.348], [9.194, 1.192, 5.089], [3.11, 9.734, 5.529], [0.538, 0.757, 10.92], [4.687, 5.091, 0.333], [10.299, 10.797, 7.937], [5.703, 8.304, 10.784], [8.151, 1.382, 2.384], [9.161, 5.529, 6.546], [7.684, 8.033, 1.731], [4.764, 4.295, 8.083], [0.894, 6.358, 5.986], [1.916, 5.022, 0.489], [10.335, 3.201, 1.03], [3.34, 2.186, 1.989], [1.737, 5.658, 8.553], [0.524, 1.386, 2.748], [1.586, 8.759, 8.223], [4.187, 6.767, 9.047]], "Zn": [[2.192, 7.169, 7.275], [4.866, 6.128, 7.316], [3.753, 0.343, 1.543], [5.035, 3.225, 6.361], [5.812, 6.381, 10.249], [2.423, 2.253, 6.324], [7.718, 3.264, 2.513], [6.519, 9.307, 8.131], [7.523, 1.168, 4.21], [4.526, 3.029, 0.421], [7.548, 9.059, 10.817]]}}, "run_times": ["melt and quench on the learned potential PET-MAD-S 1.6, 6 runs (97 to 99 atoms): 2,099 to 8,971 s each on 16 vCPUs (AMD EPYC, Intel Xeon).", "r²SCAN+rVV10 relaxation in VASP, 6 runs (97 to 99 atoms): 726 to 2,970 s each on 16 vCPUs (AMD EPYC).", "r²SCAN response to a field in VASP, 4 runs (97 atoms): 1,786 to 3,542 s each on 16 vCPUs (AMD EPYC).", "r²SCAN+rVV10 force constants in VASP, 4 runs (97 atoms): 1,324 to 1,796 s each on 16 vCPUs (AMD EPYC, Intel Xeon).", "r²SCAN+rVV10 elastic constants in VASP, 6 runs (97 to 99 atoms): 2,169 to 3,162 s each on 16 vCPUs (AMD EPYC, Intel Xeon).", "HSE06 levels in VASP, 4 runs (97 atoms): 224 to 611 s each on 16 vCPUs (AMD EPYC, Intel Xeon).", "r²SCAN optical spectrum in VASP, 4 runs (97 atoms): 1,102 to 2,479 s each on 16 vCPUs (AMD EPYC, Intel Xeon)."]}